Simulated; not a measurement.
{"formula": "Sr2HfGeO6", "space_group": "P4/mmm", "property": "electric field gradients and quadrupole couplings", "method": {"name": "r²SCAN", "program": "dft", "known_error": "In our tests on 74 crystals, 83 quadrupole couplings of various elements lay typically 10% from the measured ones, and within 25% four times in five, though small ones can be far off."}, "notes": ["The gradients are for atoms at rest. Vzz is the tensor's principal value of largest size. A coupling is the size of eQVzz/h, for the isotope's tabulated quadrupole moment Q (Stone, IAEA, INDC(NDS)-0833, 2021). A site's number counts its element's sites in the structure's order.", "Spin–orbit coupling is left out, which can move the gradients at and beside Hf. In our tests it moved some heavy elements' by next to nothing, and Bi's in Bi₂Se₃ by over half.", "The remaining notes are on the crystal's structure and ground state.", "The gap in r²SCAN is typically 20 to 30% too narrow, by our tests."], "structure": {"cell": {"a": 4.02, "c": 7.783}, "sites": [["Sr", "2g", 0, 0, 0.2667], ["Hf", "1c", 0.5, 0.5, 0], ["Ge", "1d", 0.5, 0.5, 0.5], ["O", "2e", 0, 0.5, 0.5], ["O", "2f", 0, 0.5, 0], ["O", "2h", 0.5, 0.5, 0.267]], "relaxed_in": "r²SCAN", "starting_structure": "a calculated one from the Alexandria database"}, "values": {"sites": {"Sr": {"Vzz_1e21_V_per_m2": -0.112, "asymmetry": 0.0, "isotope": "87Sr", "quadrupole_coupling_size_MHz": 0.825, "highest_NQR_line_MHz": 0.137}, "Hf": {"Vzz_1e21_V_per_m2": 32.1, "asymmetry": 0.0, "isotope": "177Hf", "quadrupole_coupling_size_MHz": 2614, "highest_NQR_line_MHz": 560}, "Ge": {"Vzz_1e21_V_per_m2": -13.4, "asymmetry": 0.0, "isotope": "73Ge", "quadrupole_coupling_size_MHz": 63.6, "highest_NQR_line_MHz": 10.6}, "O1": {"Vzz_1e21_V_per_m2": 11.6, "asymmetry": 0.2, "Vzz_axis": "at right angles to c (towards a neighbouring Ge)", "isotope": "17O", "quadrupole_coupling_size_MHz": 7.17, "highest_NQR_line_MHz": 2.13}, "O2": {"Vzz_1e21_V_per_m2": -2.27, "asymmetry": 0.57, "Vzz_axis": "at right angles to c (towards a neighbouring Hf)", "isotope": "17O", "quadrupole_coupling_size_MHz": 1.4, "highest_NQR_line_MHz": 0.398}, "O3": {"Vzz_1e21_V_per_m2": 8.4, "asymmetry": 0.0, "Vzz_axis": "along c (towards a neighbouring Ge)", "isotope": "17O", "quadrupole_coupling_size_MHz": 5.2, "highest_NQR_line_MHz": 1.56}}}, "ground_state": {"method": "r²SCAN", "program": "dft", "energy_above_hull_meV_per_atom": 69, "magnetic_order": "none"}, "notes_on_the_results": {"notes": ["By Löwdin's projections, O1's p orbital along the axis of Vzz holds 1.49 electrons, and the two across it 1.77 each on average; O2's p orbital along the axis of Vzz holds 1.67 electrons, and the two across it 1.67 each on average; O3's p orbital along the axis of Vzz holds 1.53 electrons, and the two across it 1.74 each on average. These counts move charge from anions to cations, so they compare only between sites with like neighbours, and to about 0.03 electron. In our tests such counts followed large changes of a gradient, but not always those of about 10%."]}, "run_times": {"this_property": ["r²SCAN single point with electric field gradients (10 atoms, 294 k-points): 11 s on 4 vCPUs (AMD EPYC).", "r²SCAN single point (10 atoms, 294 k-points): 13 s on 4 vCPUs (Intel Xeon).", "Together these used 96 vCPU-seconds."]}}